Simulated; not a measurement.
{"formula": "Na2CrO4·4H2O", "space_group": "P2_1/c", "property": "surface energy and band edges", "of": {"face": "(0 0 1)", "termination": "half a plane of Na, with H at 0.10 Å, O at 0.75 Å, O at 0.91 Å, H at 1.01 Å, NaOH at 1.28 Å, O2H2 at 1.43 Å, OH at 1.76 Å, H at 2.03 Å, H at 2.17 Å, 2 O at 2.45 Å, Cr at 2.76 Å, Cr at 3.02 Å, 2 O at 3.33 Å, H at 3.61 Å, H at 3.75 Å, OH at 4.02 Å, O2H2 at 4.35 Å, NaOH at 4.50 Å, H at 4.77 Å, O at 4.87 Å, O at 5.03 Å, H at 5.68 Å, 2 Na at 5.81 Å and H at 5.94 Å beneath it as cut"}, "method": {"name": "r²SCAN on a slab, with HSE06 for the band edges that are marked so", "program": "dft", "known_error": "In our tests on ten faces, ionisation energies were on average 0.4 eV off in HSE06 and 0.8 in r²SCAN, and up to 1.1 and 1.7 too low (MgO), and seven faces' affinities 0.3 and 0.4 eV off on average, and up to 0.9 and 1.2; the surface energy is untested."}, "notes": ["The cut leaves half of one plane on each side, and a face that ends in a whole plane can have very different values.", "The cut breaks 11.8 Na–O (2.36 to 2.43 Å) and 2.9 O–H (0.98 Å) bonds per nm², for the two new faces together.", "The slab is bare and stoichiometric. A learned potential (PET-OMat) chose its cut and starting positions, from which r²SCAN relaxed it, with its middle held. A reconstruction may have been missed.", "The remaining notes are on the crystal's structure and ground state.", "In a chromate or an alkali metal's vanadate, the gap in r²SCAN can be too wide, as four were by 15 to 23% in our tests."], "caution": "Some of these results are doubtful; see the notes after them.", "values": {"surface_energy_J_per_m2": 0.29, "ionisation_energy_eV": 6.59, "electron_affinity_eV": 3.06, "ionisation_energy_hse06_eV": 7.35, "electron_affinity_hse06_eV": 2.62, "gap_at_face_eV": 3.53, "tensile_surface_stress_averaged_over_directions_N_per_m": 0.3, "outer_atoms_move_out_from_slab_middle_A": {"Na": -1.29}}, "structure": {"cell": {"a": 6.145, "b": 11.049, "c": 12.09, "beta": 104.83}, "sites": [["Na", "4e", 0.0218, 0.1777, 0.389], ["Na", "4e", 0.2509, 0.0731, 0.0028], ["Cr", "4e", 0.2367, 0.6017, 0.761], ["O", "4e", 0.1236, 0.5704, 0.6272], ["O", "4e", 0.1461, 0.2435, 0.5806], ["O", "4e", 0.1541, 0.5076, 0.8455], ["O", "4e", 0.1622, 0.7396, 0.7878], ["O", "4e", 0.3001, 0.5939, 0.0671], ["O", "4e", 0.3653, 0.2293, 0.888], ["O", "4e", 0.3839, 0.5558, 0.3781], ["O", "4e", 0.4829, 0.0946, 0.7129], ["H", "4e", 0.0369, 0.2443, 0.6269], ["H", "4e", 0.2511, 0.5628, 0.9888], ["H", "4e", 0.2716, 0.1956, 0.6252], ["H", "4e", 0.3064, 0.6306, 0.3473], ["H", "4e", 0.3673, 0.5247, 0.1143], ["H", "4e", 0.4006, 0.188, 0.8236], ["H", "4e", 0.4005, 0.5098, 0.312], ["H", "4e", 0.484, 0.2096, 0.4106]], "relaxed_in": "r²SCAN", "starting_structure": "a calculated one from the Materials Project", "slab": {"atoms": 152, "thickness_A": 23.4, "surface_cell": {"a": 6.14, "b": 11.05, "gamma": 90.0}}}, "ground_state": {"method": "r²SCAN", "program": "dft", "energy_above_hull_meV_per_atom": 0, "magnetic_order": "none"}, "notes_on_the_results": {"notes": ["Relaxing forms new O–H bonds of 0.99 Å in place of severed ones.", "It moves H atoms by up to 2.7 Å, so the values are of a face that has rearranged, and may no longer end as it was cut.", "Another cut of this face gives 0.29 J/m²."]}, "run_times": {"this_property": ["The learned potential PET-OMat, first guess at the structure, which DFT may not use (76 atoms): 12 s on 4 vCPUs (Intel Xeon).", "The learned potential PET-OMat, screening and relaxations of candidate slabs, 5 runs: from 7 s (at most 128 atoms) to 13 min (at most 200 atoms, 6 faces) on 16 vCPUs (Intel Xeon), summing to 26 min.", "r²SCAN relaxation in a fixed cell, 10 runs (cell with vacuum): from 20 s (76 atoms, 6 k-points, 7 steps) to 2.0 min (228 atoms, 3 k-points, 6 steps) on 16 vCPUs, summing to 13 min.", "r²SCAN single point, 18 runs: from 10 s (76 atoms, 2 k-points, cell with vacuum) to 2.8 min (152 atoms, 8 k-points, cell with vacuum) on 16 vCPUs, summing to 14 min.", "r²SCAN single point with band energies, 7 runs: from 10 s (76 atoms, 6 k-points, bands at 1 k-point) to 5.3 min (228 atoms, 8 k-points, bands at 17 k-points, cell with vacuum) on 16 vCPUs (Intel Xeon), summing to 17 min.", "HSE06 single point with band energies (76 atoms, 6 k-points, bands at 2 k-points): 26 s on 32 vCPUs (Intel Xeon).", "HSE06 single point, 5 runs (cell with vacuum): from 36 s (76 atoms, 2 k-points) to 2.2 min (152 atoms, 2 k-points) on 16 vCPUs (Intel Xeon), summing to 6.8 min.", "Together these used 21 vCPU-hours.", "These runs were for 5 cuts of its faces together."]}}